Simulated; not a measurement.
{"formula": "Y5Ga2Bi2", "space_group": "Cmce", "property": "orbital make-up of the electronic states", "method": {"name": "r²SCAN+rVV10, with Löwdin's projections of the states", "program": "our DFT code", "known_error": "In our tests on 61 crystals, our DFT code and VASP agreed within 0.05 eV on a centre and 1 point on a share nine times in ten, but another choice of orbitals often changes a share by 10 to 60% of itself, and typically moves a centre by 0.1 eV, or by 0.3 for an early metal's d and 0.7 for a metal's p."}, "notes": ["Our DFT code projects the states on free atoms' orbitals, made orthogonal by Löwdin's method, and our own script averages over energy, so counts and shares are approximate.", "A shell's centre is the mean energy of the middle 80% of its filled states, over all its element's atoms, and its marks are the means around their 10% and 90% points. Its count includes its share of the bonds, so a formally empty shell has one too.", "Energies are from the Fermi level, and states are counted down to −17 eV. A shell may have gaps between its marks, so its centre is a mean and needn't be a level. Weight in a distant band can pull a mark far out, and the centre too.", "Densities of states are of both spins, and are converged to about 5%, except beside narrow peaks and in dips. Those at the Fermi level are averaged over about 0.1 eV, so beside a steep edge they take in its tail.", "The rest of the states lies in shells that aren't named, such as most elements' outer s, or in no orbital, as between the atoms. Most metals' empty p shells aren't projected on, so their neighbours' counts and shares take in part of that weight.", "The d shell of Y is wide enough to take in part of the neighbours' states, so its weight in the filled states and at the Fermi level can be too high.", "These states are calculated without spin–orbit coupling, which would split Bi 6p."], "caution": "The crystal's structure or ground state is in some doubt; see the notes after the results.", "structure": {"cell": {"a": 15.442, "b": 7.972, "c": 7.979}, "sites": [["Y", "4a", 0, 0, 0], ["Y", "16g", 0.1265, 0.1688, 0.3319], ["Ga", "8f", 0, 0.1253, 0.6243], ["Bi", "8d", 0.207, 0, 0]], "relaxed_in": "r²SCAN+rVV10", "starting_structure": "a calculated one from the Alexandria database"}, "values": {"filled_shells": {"Y 4d": {"electrons_per_atom": 2.0, "centre_eV": -2.08, "lower_mark_eV": null, "upper_mark_eV": -0.6}, "Ga 4s": {"electrons_per_atom": 1.1, "centre_eV": -6.33, "lower_mark_eV": -7.4, "upper_mark_eV": -4.2}, "Ga 4p": {"electrons_per_atom": 2.6, "centre_eV": -1.69, "lower_mark_eV": -4.3, "upper_mark_eV": -0.8}, "Bi 6s": {"electrons_per_atom": 1.6, "centre_eV": -11.23, "lower_mark_eV": -11.6, "upper_mark_eV": -10.2}, "Bi 6p": {"electrons_per_atom": 3.8, "centre_eV": -2.75, "lower_mark_eV": -4.0, "upper_mark_eV": -1.3}}, "states_at_the_fermi_level_per_eV_per_atom": 0.26, "mean_states_per_eV_per_atom_in_ranges_from_the_fermi_level": {"−1.5 to 0 eV": 0.62, "−0.3 to 0 eV": 0.18, "0 to 0.3 eV": 0.74, "0 to 1.5 eV": 0.7}, "shares_at_the_fermi_level_percent": {"Y 4d": 89, "Ga 4p": 4, "Bi 6p": 2, "the rest": 5}, "states_at_the_fermi_level_per_eV_per_atom_of_its_element": {"Y 4d": 0.42, "Ga 4s": 0.004, "Ga 4p": 0.047, "Bi 6s": 0.003, "Bi 6p": 0.023}}, "ground_state": {"method": "r²SCAN+rVV10", "program": "our DFT code", "energy_above_hull_meV_per_atom": 0, "magnetic_order": "ferromagnetic", "kind_of_order_is_decided_in_this_method": false}, "notes_on_the_results": {"notes": ["Part of Y 4d lies far down, among the s bands, which pull its lower mark down to −6.3 eV, so that isn't given as a value.", "Within 1.5 eV of the Fermi level the density of states, per eV and atom and averaged over about 0.1 eV, is highest (1.23) at −0.90 eV. It stays above half of that from −1.43 to −0.68 eV. Within 1.5 eV of the Fermi level it is lowest (0.14) at −0.50 eV.", "The remaining notes are on the crystal's structure and ground state.", "The magnetic order is undecided, since a rougher run with opposed spins, which are slight within the atomic spheres, ended near or below parallel spins and wasn't followed up. DFT often gives a metal weak moments that the real one lacks, so this one's may not be real."]}, "run_times": {"this_property": ["Our DFT code, r²SCAN+rVV10 single point with density of states (18 atoms, 5×5×5 k-mesh, 900-point k-mesh for the density of states, spin-polarised): 2.7 min on 16 vCPUs (AMD EPYC)."]}}